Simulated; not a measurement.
{"formula": "Hf4FeBi2", "space_group": "I4/mcm", "property": "relaxed structure and formation energy", "method": {"name": "r²SCAN", "program": "our DFT code", "known_error": "On magnetic metals in our tests, it missed measured formation enthalpies by 0.08 eV per atom and volumes by 2% on average. Its competing phases and elements may have used any of our builds. Put on one zero, their energies agreed within 0.13 meV per atom in nine of ten, but about one magnetic run in fifty ended in another state."}, "notes": ["A learned potential took the relaxation's first steps, and DFT finished it. No distortion of lower symmetry was looked for, except any that an order of spins or orbitals brings, so the crystal may be unstable against one.", "The hull is built from a list of measured and predicted phases of these elements, in the same method. Most of those were relaxed by a learned potential and then loosely by DFT, which in a few left the potential's cell as it was.", "In our tests the cohesive energies of 22 transition metals missed by 0.4 eV per atom on average, and a compound carries its elements' errors in proportion.", "Without spin–orbit coupling, which lowers free atoms of Tl, Pb, Bi and Po, the cohesive energy is too high.", "The states at the Fermi level are averaged over about 0.1 eV.", "Our list of phases has no other structure of this formula, so none was compared.", "r²SCAN puts the magnetic metals Cr, Fe and Co too low in energy beside many of their compounds, so one that has been made can seem unstable, most of all where that element is among its competing phases. In our tests, the formation energies of CoSb, Co₂P, Zr₂Co, HfCo₂, FeGe, FeSi and Cr₃Si lay about 0.1 to 0.2 eV per atom above measured ones, but those of Pt's alloys with Cr or Fe (CrPt₃, FePt, FePt₃ and Fe₃Pt) lay about as far below.", "r²SCAN can give a metal moments that are too large, or that the real one lacks, and can choose the wrong order."], "structure": {"cell": {"a": 11.027, "c": 5.201}, "sites": [["Hf", "16k", 0.0815, 0.1959, 0], ["Fe", "4a", 0, 0, 0.25], ["Bi", "8h", 0.1396, 0.6396, 0]], "relaxed_in": "r²SCAN", "before_relaxation": {"source": "a calculated one, made by putting other elements into a structure from the Materials Project or the Crystallography Open Database and relaxing it with the learned potential PET-OMat", "space_group": "I4/mcm", "cell": {"a": 10.991, "c": 5.361}, "sites": [["Hf", "16k", 0.0822, 0.1915, 0], ["Fe", "4a", 0, 0, 0.25], ["Bi", "8h", 0.1344, 0.6344, 0]]}}, "values": {"formation_energy_eV_per_atom": -0.28, "energy_above_hull_meV_per_atom": 0, "cohesive_energy_eV_per_atom": 5.23, "band_gap_eV": 0.0, "states_at_fermi_level_per_eV_per_atom": 0.58, "unenhanced_sommerfeld_coefficient_mJ_per_K2_per_mol_of_atoms": 1.38, "density_g_per_cm3": 12.48, "volume_Å3_per_atom": 22.58, "magnetic_order": "ferromagnetic", "kind_of_order_is_decided_in_this_method": true, "net_moment_μB_per_formula_unit": 1.41, "formation_energy_with_spin_orbit_eV_per_atom": -0.261, "band_gap_with_spin_orbit_eV": 0.0, "states_at_fermi_level_with_spin_orbit_per_eV_per_atom": 0.59, "dimensions_of_bonding": 3, "is_polar": false, "nearest_neighbours_Å": {"Fe–Fe": 2.6, "Hf–Fe": 2.68, "Hf–Bi": 3.04}, "neighbours": {"Hf": "2 Fe at 2.68 Å (58° apart), 4 Bi (1 at 3.04, 1 at 3.14 and 2 at 3.23 Å) and 7 Hf at 3.15 to 3.47 Å", "Fe": "2 Fe at 2.60 Å and 8 Hf at 2.68 Å", "Bi": "8 Hf (2 at 3.04, 2 at 3.14 and 4 at 3.23 Å)"}, "lowest_mixture_of_other_formulas": [{"formula": "Hf2Bi", "space_group": "C2/m", "share_of_atoms": 0.643, "formation_energy_eV_per_atom": -0.212, "structure_is_from": "the Materials Project"}, {"formula": "HfFe2", "space_group": "Fd-3m", "share_of_atoms": 0.214, "formation_energy_eV_per_atom": -0.256, "structure_is_from": "the Materials Project"}, {"formula": "HfBi", "space_group": "Cmcm", "share_of_atoms": 0.143, "formation_energy_eV_per_atom": -0.25, "structure_is_from": "the Materials Project"}], "energy_above_that_mixture_meV_per_atom": -53}, "notes_on_the_results": {"notes": ["The values with spin–orbit coupling rest on a further run, with no atom moved and the spins started along c. All the others leave it out. In our tests on six compounds, our DFT code and VASP differed by 0.01 eV per atom on average in the coupling's effect on the formation energy. The coupling's change in the states at the Fermi level is only rough, above all near a band's edge, since its tetrahedra aren't corrected for the bands' curvature.", "The formation energy is relative to hcp Hf, ferromagnetic bcc Fe and rhombohedral Bi.", "The relaxed crystal is itself among the listed phases, one built by analogy with a form of Ti₄FeBi₂."]}, "run_times": {"relaxation_and_ground_state": ["The learned potential PET-OMat, first guess at the structure, which DFT may not use (14 atoms): 9 s on 4 vCPUs (AMD EPYC).", "Our DFT code, r²SCAN single point, 21 runs: from 20 s (14 atoms, 45 k-points, spin-polarised) to 9.2 min (14 atoms, 320 k-points, spin-polarised) on 4 vCPUs, summing to 51 min.", "Our DFT code, r²SCAN single point, 3 runs (28 atoms, spin-polarised): from 99 s (96 k-points, light settings) to 2.8 min (192 k-points) on 16 vCPUs (AMD EPYC), summing to 6.6 min.", "Our DFT code, r²SCAN single point (56 atoms, 96 k-points, spin-polarised): 9 s on one H100 GPU.", "Our DFT code, r²SCAN relaxation, 4 runs (14 atoms, 160 k-points): from 78 s (5 steps) to 8.7 min (spin-polarised, 5 steps) on 4 vCPUs (Intel Xeon), summing to 19 min.", "Our DFT code, r²SCAN relaxation, 2 runs (28 atoms, spin-polarised): 2.1 min (60 k-points, 6 steps) and 3.1 min (192 k-points, 3 steps) on 16 vCPUs (AMD EPYC).", "Our DFT code, r²SCAN relaxation (56 atoms, 96 k-points, spin-polarised, 4 steps): 13 s on one H100 GPU.", "Our DFT code, r²SCAN single point with band energies (14 atoms, 384 k-points, bands at 82 k-points, spin-polarised): 3.9 min on 4 vCPUs (Intel Xeon 6975P-C).", "Our DFT code, r²SCAN single point with density of states (14 atoms, 81 k-points, 648-point k-mesh for the density of states, spin-polarised): 93 s on 4 vCPUs (Intel Xeon 6975P-C).", "Our DFT code, r²SCAN+SOC single point with density of states (14 atoms, 81 k-points, 648-point k-mesh for the density of states): 7.3 min on 4 vCPUs (Intel Xeon 6975P-C).", "Together these used 8.7 vCPU-hours and 22 s of an H100."]}}